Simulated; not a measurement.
{"formula": "MnAu3", "space_group": "P4/mmm", "property": "optical response and colour of a metal", "method": {"name": "r²SCAN", "program": "dft", "known_error": "In our tests on 21 metals, its reflectance near 633 nm missed the measured one by 4 percentage points in the median, but by 19 to 28 in copper, TiN and AuAl₂, and in an earlier test by 38 in VN."}, "notes": ["The spectrum is that of independent particles, without local fields or spin–orbit coupling. The free electrons' damping isn't calculated, but taken as 0.1 eV. The transitions between bands are smeared by 0.1 eV, and their lifetimes, which would smooth peaks and dips, are left out.", "A reflectance is a flat surface's at normal incidence, and the colour is that of its mirror reflection in daylight. They and ε are means over polarisations. The film is free-standing and has that mean ε, and the sunlight is AM1.5G. The sphere is far smaller than the wavelength, and a value for a range is a mean over photon energy. The dip is the lowest clear local minimum from 390 to 750 nm, and its place is only rough.", "r²SCAN puts the filled d bands of Au too high, so any transitions from them begin too low, in a true metal by some tenths of an eV. These are the figures of the magnetic order that is given, and can change much with that order. The plasma energy and colour can be far off if the moments are false.", "The lowest plasmon is taken as the first energy at which ε₁ rises through zero with an ε₂ under 2, or under 5 if that zero is sharp.", "The remaining notes are on the crystal's structure and ground state.", "r²SCAN can give a metal moments that are too large, or that the real one lacks, and can choose the wrong order."], "structure": {"cell": {"a": 3.422, "c": 5.847}, "sites": [["Mn", "1a", 0, 0, 0], ["Au", "1b", 0, 0, 0.5], ["Au", "2h", 0.5, 0.5, 0.2404]], "relaxed_in": "r²SCAN", "starting_structure": "a calculated one from the Alexandria database"}, "values": {"unscreened_plasma_energy_of_free_electrons_eV": 5.95, "least_unscreened_plasma_energy_over_polarisations_eV": 5.53, "polarisation_of_plasmon_and_onset": "across c", "lowest_plasmon_eV": null, "interband_onset_eV": null, "reflectance_percent": {"450 nm": 58, "550 nm": 56, "633 nm": 59, "650 nm": 61}, "permittivity_at_633_nm": {"ε1": -7.1, "ε2": 13}, "dip_in_reflectance": {"wavelength_nm": 560, "reflectance_percent": 55}, "interband_ε2": {"0.5 eV": 83, "0.75 eV": 38, "1 eV": 36, "1.25 eV": 31, "1.5 eV": 19, "2 eV": 13, "3 eV": 9.1, "5 eV": 6.3}, "plasmonic_quality_−ε1/ε2_at_633_nm": 0.55, "colour_CIELAB": {"L*": 80, "a*": 0, "b*": 0, "C*": 0}, "sunlight_absorbed_by_an_opaque_piece_percent": 32, "daylight_through_a_10_nm_film_percent": 29, "width_of_hyperbolic_range_eV": 0.0, "absorption_of_a_small_sphere_in_water_um2_per_um3": {"400 to 700 nm": 21, "700 to 1350 nm": 4.4}, "mean_interband_ε2_from_800_to_2500_nm": 37}, "ground_state": {"method": "r²SCAN", "program": "dft", "energy_above_hull_meV_per_atom": 25, "magnetic_order": "antiferromagnetic"}, "notes_on_the_results": {"notes": ["The free electrons' plasma energy is 5.95 eV (6.2 across c and 5.5 along c). The plasmon is given for light polarised across c, where the crystal conducts best. That polarisation's ε₁ first rises through zero at 9.56 eV, but with an ε₂ of 2.4 that is too damped to count as a plasmon. With such a loss a zero counts only if its width is under a fifth of its energy, and this one's width is 6.02 eV. That polarisation has no plasmon up to 24 eV.", "For light polarised across c, the ε₂ of the transitions between bands is already over 1 at 0.3 eV, the lowest energy that is looked at, so no onset is given.", "At 633 nm, by axis, ε is −3.4 + 13i across c and −14 + 14i along c. Depending on the polarisation, it reflects 52% across c and 73% along c, a contrast of 20 points by the unrounded values.", "The absorption of a small sphere of it in water has no strong, clear peak between 0.5 and 5 eV, but rises to 74 μm² per μm³ by 5 eV. The sphere's plasmon needs ε₁ near −3.5 and a small ε₂.", "From 6.53 eV to 7.88 eV, ε₁ is negative for one polarisation and positive for another, and that is the widest of several such stretches. But to count as hyperbolic it has to be larger in size than ε₂ in both, and no such range is 0.05 eV wide. Within that stretch it comes nearest at 6.72 eV, where ε is −0.36 + 4.0i across c and 0.40 + 4.1i along c.", "The remaining notes are on the crystal's structure and ground state.", "The crystal's relaxation began in space group Pmmm with 4 atoms in the primitive cell, and ended within 0.03 Å of the higher symmetry of space group P4/mmm.", "Another structure of this formula, one from OQMD in space group Pmmn, lies 15 meV per atom below the crystal."]}, "run_times": {"this_property": ["r²SCAN single point with independent-particle optics (8 atoms, 1,456 k-points, 728-point k-mesh for the optics, 126 bands, k·p interpolation between the k-points, spin-polarised): 2.3 min on 16 vCPUs (Intel Xeon)."]}}